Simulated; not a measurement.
{"formula": "ScNi4Au", "space_group": "F-43m", "property": "Raman spectrum", "method": {"name": "harmonic modes at Γ, from force constants by displacements in r²SCAN", "program": "The DFT code, with our own scripts for the modes and their symmetries", "known_error": "In our tests on 8 metals, half of 23 measured Raman lines were met within 2.1%, but three were 13 to 15% off."}, "notes": ["The lines' areas aren't calculated.", "Scattering by magnons is left out.", "The k-points can move a metal's low modes far: in our tests a denser mesh raised one by half in one metal, and made a large imaginary one real in another.", "The values leave out spin–orbit coupling."], "caution": "Some of these results are doubtful; see the notes after them.", "values": {"lines_allowed_by_symmetry": 5, "strongest_line_cm-1": null, "strongest_line_percent_of_area": null, "strongest_line_efficiency_1e-9_per_cm_per_sr": null, "total_efficiency_1e-9_per_cm_per_sr": null, "lines": [{"frequency_cm-1": 115, "symmetry": "T2", "kinetic_energy_and_motion": "Au 56%, Ni 43%"}, {"frequency_cm-1": 202, "symmetry": "E", "kinetic_energy_and_motion": "Ni 100%"}, {"frequency_cm-1": 214, "symmetry": "T2", "kinetic_energy_and_motion": "Sc 78%, Ni 20%"}, {"frequency_cm-1": 265, "symmetry": "T2", "kinetic_energy_and_motion": "Ni 88%"}, {"frequency_cm-1": 352, "symmetry": "A1", "kinetic_energy_and_motion": "Ni 100%"}], "optical_modes_by_where_symmetry_allows_them": {"Raman": "A1 + E", "Raman and infrared": "3T2", "neither Raman nor infrared": "T1"}}, "structure": {"cell": {"a": 6.765}, "sites": [["Sc", "4a", 0, 0, 0], ["Ni", "16e", 0.6245, 0.6245, 0.6245], ["Au", "4c", 0.25, 0.25, 0.25]], "relaxed_in": "r²SCAN", "starting_structure": "a calculated one from the Materials Project"}, "ground_state": {"method": "r²SCAN", "program": "dft", "energy_above_hull_meV_per_atom": 0, "magnetic_order": "ferromagnetic", "kind_of_order_is_decided_in_this_method": false}, "notes_on_the_results": {"notes": ["In r²SCAN the crystal has no gap, so any laser would be in resonance.", "A separate calculation of its harmonic spectrum, by frozen waves, found no imaginary mode at its own wavevectors.", "The remaining notes are on the crystal's structure and ground state.", "The magnetic order is undecided, since the lowest states are too close to rank with confidence. DFT often gives a metal weak moments that the real one lacks, so this one's may not be real."]}, "run_times": {"this_property": ["r²SCAN finite-difference Γ-point phonons with their ground state (6 atoms, 11×11×11 k-mesh, spin-polarised): 2.9 min on 16 vCPUs (AMD EPYC)."]}}